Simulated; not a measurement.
{"formula": "NaGeS2", "space_group": "P2/m", "property": "Bader charges", "method": {"name": "r²SCAN, with Bader's analysis of the density", "program": "our DFT code", "known_error": "In our tests on over 100 crystals, our DFT code's and VASP's mean charges of an element differed by 0.01 e in the median, and by about 0.3 e at most, in perchlorates, where our DFT code's match a calculation with all the electrons."}, "notes": ["Sites are numbered by element in the order of the structure's list, and are given only where an element's atoms differ by 0.05 e or more.", "A Bader charge is not an oxidation state: in a salt it's usually smaller, and in an alloy it also counts how the atoms share the space.", "Our own script averages the atoms' charges, and gives any maximum of the density on a bond between two like atoms of a non-metal or metalloid to those atoms.", "The remaining notes are on the crystal's structure and ground state.", "The gap in r²SCAN is typically 20 to 30% too narrow, by our tests."], "structure": {"cell": {"a": 6.79, "b": 3.621, "c": 8.381, "beta": 111.91}, "sites": [["Na", "1a", 0, 0, 0], ["Na", "1g", 0.5, 0, 0.5], ["Ge", "2n", 0.0462, 0.5, 0.6549], ["S", "2m", 0.2689, 0, 0.7606], ["S", "2n", 0.2183, 0.5, 0.2632]], "relaxed_in": "r²SCAN", "starting_structure": "a calculated one from the Alexandria database"}, "values": {"mean_charges_e": {"Na": 0.86, "Ge": 1.04, "S": -0.95}, "charges_of_unlike_sites_e": {"S1": -0.85, "S2": -1.06}, "mean_basin_volumes_Å3": {"Na": 9.6, "Ge": 15.3, "S": 34.7}}, "ground_state": {"method": "r²SCAN", "program": "our DFT code", "energy_above_hull_meV_per_atom": 15, "magnetic_order": "none"}, "notes_on_the_results": {"notes": ["The remaining notes are on the crystal's structure and ground state.", "Another structure of this formula, one built by analogy with a form of LiGeSe₂, in space group P-1, lies 13 meV per atom below the crystal."]}, "run_times": {"this_property": ["Our DFT code, r²SCAN single point with Bader charges (8 atoms, 200 k-points): 24 s on 4 vCPUs (Intel Xeon)."]}}